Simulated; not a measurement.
{"formula": "ScHfCu", "space_group": "P4/nmm", "property": "magnetic ground state among collinear orders", "method": {"name": "r²SCAN", "program": "dft", "known_error": "On metals with no moment on V to Ni or in an f shell in our tests, it told rightly whether a magnet has a net moment or is an antiferromagnet in 4 of 7, gave moments to 7 of 18 that have no magnetic order, and made weak magnets' moments several times too large. Its competing phases and elements may have used any of our builds. Put on one zero, their energies agreed within 0.13 meV per atom in nine of ten, but about one magnetic run in fifty ended in another state."}, "notes": ["The moments are spins alone, and a site's is that within a sphere whose radius is about 0.4 of its atom's shortest bond.", "The values with spin–orbit coupling rest on a further run, with no atom moved and the spins started along c. All the others leave it out.", "r²SCAN can give a metal moments that are too large, or that the real one lacks, and can choose the wrong order."], "caution": "Some of these results are doubtful; see the notes after them.", "structure": {"origin_choice": 2, "cell": {"a": 3.187, "c": 11.257}, "sites": [["Sc", "2c", 0.25, 0.25, 0.105], ["Hf", "2c", 0.25, 0.25, 0.4066], ["Cu", "2c", 0.25, 0.25, 0.7443]], "relaxed_in": "r²SCAN", "starting_structure": "a calculated one from the Open Quantum Materials Database"}, "values": {"magnetic_order": "ferromagnetic", "kind_of_order_is_decided_in_this_method": false, "net_moment_μB_per_formula_unit": 0.82, "magnetisation_T": 0.17, "site_moments_μB": {"Sc": 0.38, "Hf": 0.04}, "spin_polarisation_at_fermi_level_percent": -18, "with_spin_orbit": {"sizes_of_spin_moments_μB": {"Sc": 0.39}, "net_spin_moment_μB_per_formula_unit": 0.86}, "without_it_on_the_same_k_points": {"sizes_of_spin_moments_μB": {"Sc": 0.39}, "net_spin_moment_μB_per_formula_unit": 0.87}, "list_of_orders": [{"order": "parallel spins", "energy_meV_per_magnetic_atom": 0}, {"order": "spins opposed in none of the Sc–Sc pairs at 3.19 Å and all at 9.17 Å", "energy_meV_per_magnetic_atom": 3.2}, {"order": "spins opposed in half of the Sc–Sc pairs at 3.19 Å and half at 9.17 Å (0.2 μB on Sc)", "energy_meV_per_magnetic_atom": 16.6}, {"order": "spins opposed in half of the Sc–Sc pairs at 3.19 Å and 1/4 at 9.17 Å (0.2 μB on Sc)", "energy_meV_per_magnetic_atom": 23}]}, "ground_state": {"method": "r²SCAN", "program": "dft", "energy_above_hull_meV_per_atom": 52}, "notes_on_the_results": {"notes": ["By their coarse meshes of k-points, the list's energies can be several meV off.", "The polarisation is averaged over about 0.1 eV, and is negative since it favours the minority spin.", "The magnetic order is undecided, since the lowest states are too close to rank with confidence. One of them has opposed spins and no net moment, and the values are for another.", "This is the lowest state found from eight collinear starts. The list's distances and energies, per Sc, are from rougher runs with fewer k-points, on the structure relaxed from parallel spins. With the two compared states relaxed and with the full k-points, the best other state lies 1.0 meV per Sc higher. The list leaves out the state without moments, which lies at +47."]}}